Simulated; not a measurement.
{"formula": "Sr3AsP2", "space_group": "P-62m", "property": "effective masses", "method": {"name": "r²SCAN+rVV10 without spin–orbit coupling or phonons, as the bare bands' conductivity masses, averaged over each edge's carriers at 300 K", "program": "The DFT code and BoltzTraP2 26.3.1", "known_error": "In our tests against HSE06 with spin–orbit coupling, r²SCAN's mean masses were 8% off for the electrons of 12 semiconductors and 13% off for the holes of nine, which were mostly too light."}, "notes": ["A carrier's mass is the harmonic mean over directions.", "The distance to the next band is the least at one k-point, among the states within 0.1 eV of the edge.", "Spin–orbit coupling splits a degenerate valence top, and can make the holes' density-of-states mass lighter."], "caution": "The crystal's structure or ground state is in some doubt; see the notes after the results.", "structure": {"cell": {"a": 8.135, "c": 6.073}, "sites": [["Sr", "3f", 0.3138, 0, 0], ["Sr", "3g", 0.6379, 0, 0.5], ["As", "2e", 0, 0, 0.2967], ["P", "4h", "1/3", "2/3", 0.1918]], "relaxed_in": "r²SCAN+rVV10", "starting_structure": "a calculated one from the Open Quantum Materials Database"}, "values": {"electron_mass_mₑ": 0.33, "electron_masses_by_direction_mₑ": {"in the ab plane": 1.1, "along c": 0.14}, "electron_density_of_states_mass_mₑ": 0.5, "effective_density_of_conduction_states_at_300_K_per_cm3": 8.7e+18, "conduction_bottom_at": "A", "distance_to_the_next_conduction_band_eV": 0.14, "hole_mass_mₑ": 0.66, "hole_masses_by_direction_mₑ": {"in the ab plane": 0.87, "along c": 0.45}, "hole_density_of_states_mass_mₑ": 1.0, "effective_density_of_valence_states_at_300_K_per_cm3": 2.7e+19, "valence_top_at": "Γ", "distance_to_the_next_valence_band_eV": 0.0}, "ground_state": {"method": "r²SCAN+rVV10", "program": "dft", "energy_above_hull_meV_per_atom": 10, "magnetic_order": "none"}, "notes_on_the_results": {"notes": ["Two bands meet at the valence top.", "The remaining notes are on the crystal's structure and ground state.", "At its size, the gap in r²SCAN+rVV10 is typically 20 to 40% too narrow, by our tests, and can be under half the real one."]}, "run_times": {"this_property": ["r²SCAN+rVV10 single point with band energies (12 atoms, 80 k-points, bands at 20 k-points): 23 s on 4 vCPUs (AMD EPYC).", "r²SCAN+rVV10 single point with band energies, 5 runs (12 atoms, 80 k-points): from 18 s (bands at 130 k-points) to 51 s (bands at 320 k-points) on 16 vCPUs, summing to 3.0 min.", "BoltzTraP2, band interpolation and Boltzmann transport (12 atoms, 5 bands, 389 irreducible k-points): 12 s on 4 vCPUs (AMD EPYC).", "Together these used 50 vCPU-minutes."]}}